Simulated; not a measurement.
{"formula": "Ba4BiSbO", "space_group": "I4mm", "property": "relaxed structure and formation energy", "method": {"name": "r²SCAN+rVV10", "program": "dft", "known_error": "On compounds with a large volume per atom in our tests, it missed measured formation enthalpies by 0.06 eV per atom and volumes by 1.7% on average. Its competing phases and elements may have used one too. Put on one zero, their energies agreed within 0.13 meV per atom in nine of ten, but about one magnetic run in fifty ended in another state."}, "notes": ["The values with spin–orbit coupling rest on a further run, with no atom moved. All the others leave it out.", "The hull is built from a list of measured and predicted phases of these elements, in the same method. Most of those were relaxed by a learned potential and then loosely by DFT, which in a few left the potential's cell as it was.", "Without spin–orbit coupling, which lowers free atoms of Tl, Pb, Bi and Po, the cohesive energy is too high.", "A label such as Ba1 counts that element's sites, in the structure's order.", "The formation energy is relative to bcc Ba, rhombohedral Bi, rhombohedral Sb and O₂ molecules.", "Our list of phases has no other structure of this formula, so none was compared.", "Its two gaps alone don't show whether spin–orbit coupling has inverted the bands.", "Without spin–orbit coupling, the gap in r²SCAN+rVV10 of a compound of Pb, Bi or Po can be far wider than the real one, as it is in PbTe and Bi₂Te₃.", "With spin–orbit coupling a gap in r²SCAN+rVV10 is usually too narrow, unless the bands are inverted, so it needn't be nearer the real one than the gap without."], "caution": "Some of these results are doubtful; see the notes after them.", "values": {"formation_energy_eV_per_atom": -1.774, "energy_above_hull_meV_per_atom": 0, "cohesive_energy_eV_per_atom": 4.22, "band_gap_eV": 0.89, "gap_is_direct": true, "least_direct_gap_eV": 0.89, "density_g_per_cm3": 5.8, "volume_Å3_per_atom": 36.64, "magnetic_order": "none", "formation_energy_with_spin_orbit_eV_per_atom": -1.768, "band_gap_with_spin_orbit_eV": 0.51, "least_direct_gap_with_spin_orbit_eV": 0.51, "dimensions_of_bonding": 3, "is_polar": true, "nearest_neighbours_Å": {"Ba–O": 2.64, "Ba–Sb": 3.42, "Ba–Bi": 3.69}, "neighbours": {"Ba1": "1 O at 2.67 Å, 1 Bi at 3.69 Å and 4 Sb at 3.74 Å", "Ba2": "1 Sb at 3.42 Å and 4 Bi at 3.79 Å", "Ba3": "2 O at 2.64 Å (164° apart), 2 Sb at 3.62 Å, 4 Ba at 3.70 Å and 2 Bi at 3.71 Å", "Bi": "9 Ba (1 at 3.69, 4 at 3.71 and 4 at 3.79 Å)", "Sb": "9 Ba (1 at 3.42, 4 at 3.62 and 4 at 3.74 Å)", "O": "5 Ba (4 at 2.64 and 1 at 2.67 Å) [OBa₅ square pyramid]"}, "lowest_mixture_of_other_formulas": [{"formula": "Ba4Bi2O", "space_group": "I4mm", "share_of_atoms": 0.5, "formation_energy_eV_per_atom": -1.729, "structure_is_from": "the Materials Project"}, {"formula": "Ba4Sb2O", "space_group": "I4mm", "share_of_atoms": 0.5, "formation_energy_eV_per_atom": -1.814, "structure_is_by_analogy": true}], "energy_above_that_mixture_meV_per_atom": -3}, "structure": {"cell": {"a": 5.237, "c": 18.7}, "sites": [["Ba", "2a", 0, 0, 0], ["Ba", "2a", 0, 0, 0.3462], ["Ba", "4b", 0, 0.5, 0.1625], ["Bi", "2a", 0, 0, 0.8028], ["Sb", "2a", 0, 0, 0.5291], ["O", "2a", 0, 0, 0.1426]], "relaxed_in": "r²SCAN+rVV10", "before_relaxation": {"source": "a calculated one from the Open Quantum Materials Database", "space_group": "I4mm", "cell": {"a": 5.332, "c": 18.588}, "sites": [["Ba", "2a", 0, 0, 0], ["Ba", "2a", 0, 0, 0.3408], ["Ba", "4b", 0, 0.5, 0.1681], ["Bi", "2a", 0, 0, 0.8081], ["Sb", "2a", 0, 0, 0.5322], ["O", "2a", 0, 0, 0.1686]]}}, "notes_on_the_results": {"notes": ["DFT reaches this structure both by itself and after a learned potential has taken the relaxation's first steps. No distortion of lower symmetry was looked for, except any that an order of spins or orbitals brings, so the crystal may be unstable against one.", "The crystal's relaxation moved far from the starting structure.", "The relaxed crystal is itself among the listed phases, one from OQMD.", "No moments survive from a start with parallel spins.", "The band gap is direct, at the zone-boundary point k = (0, 0, 1). Here k is in the reciprocal axes of the conventional cell."]}, "run_times": {"relaxation_and_ground_state": ["The learned potential PET-MAD, first guess at the structure, which DFT may not use (7 atoms): 17 s on 4 vCPUs (AMD EPYC).", "r²SCAN+rVV10 single point, 3 runs (7 atoms): from 10 s (75 k-points) to 17 s (36 k-points, spin-polarised) on 4 vCPUs (AMD EPYC), summing to 43 s.", "r²SCAN+rVV10 relaxation, 2 runs (7 atoms, 6 steps): 17 s (36 k-points) and 21 s (64 k-points) on 4 vCPUs (AMD EPYC).", "r²SCAN+rVV10 relaxation (7 atoms, 147 k-points, 2 steps): 9 s on 16 vCPUs (AMD EPYC).", "r²SCAN+rVV10 single point with band energies, 4 runs (7 atoms, 100 k-points): from 13 s (bands at 4 k-points) to 23 s (bands at 55 k-points) on 4 vCPUs (AMD EPYC), summing to 64 s.", "r²SCAN+rVV10+SOC single point with band energies, 2 runs (7 atoms, 75 k-points): 15 s (bands at 6 k-points) and 19 s (with a search for the band edges over many further k-points) on 16 vCPUs (AMD EPYC).", "Together these used 22 vCPU-minutes."]}}